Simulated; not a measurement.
{"formula": "Y5O4F7", "space_group": "C2", "property": "relaxed structure and formation energy", "method": {"name": "r²SCAN", "program": "dft", "known_error": "On oxides and halides in our tests, it missed measured formation enthalpies by 0.07 eV per atom and volumes by 1% on average. Its competing phases and elements may have used any of our builds. Put on one zero, their energies agreed within 0.13 meV per atom in nine of ten, but about one magnetic run in fifty ended in another state."}, "notes": ["A learned potential took the relaxation's first steps, and DFT finished it. No distortion of lower symmetry was looked for, except any that an order of spins or orbitals brings, so the crystal may be unstable against one.", "The hull is built from a list of measured and predicted phases of these elements, in the same method. Most of those were relaxed by a learned potential and then loosely by DFT, which in a few left the potential's cell as it was.", "In our tests the cohesive energies of 22 transition metals missed by 0.4 eV per atom on average, and a compound carries its elements' errors in proportion.", "A label such as Y1 counts that element's sites, in the structure's order.", "The formation energy is relative to hcp Y (ferromagnetic in r²SCAN, unlike the real metal; the moments lower that metal by about 40 meV per Y atom), O₂ molecules and F₂ molecules.", "The relaxed crystal is itself among the listed phases, one from the Materials Project.", "The gap in r²SCAN is typically 20 to 30% too narrow, by our tests."], "structure": {"cell": {"a": 27.646, "b": 5.539, "c": 5.418, "beta": 90.3}, "sites": [["Y", "4c", 0.0492, 0, 0.2106], ["Y", "4c", 0.0498, 0.4962, 0.7953], ["Y", "4c", 0.1472, 0.0238, 0.7883], ["Y", "4c", 0.1486, 0.5507, 0.2118], ["Y", "4c", 0.2493, 0.474, 0.7757], ["O", "2a", 0, 0.2369, 0], ["O", "2a", 0, 0.7362, 0], ["O", "4c", 0.1001, 0.7766, 0.9805], ["O", "4c", 0.1029, 0.2768, 0.0303], ["O", "4c", 0.2023, 0.7534, 0.9601], ["F", "2b", 0, 0.3422, 0.5], ["F", "2b", 0, 0.8375, 0.5], ["F", "4c", 0.0861, 0.1623, 0.5514], ["F", "4c", 0.0897, 0.6716, 0.4674], ["F", "4c", 0.1731, 0.9104, 0.4069], ["F", "4c", 0.1737, 0.3899, 0.5928], ["F", "4c", 0.2001, 0.253, 0.0469], ["F", "4c", 0.2504, 0.0989, 0.615]], "relaxed_in": "r²SCAN", "before_relaxation": {"source": "a calculated one from the Materials Project", "space_group": "C2", "cell": {"a": 27.639, "b": 5.533, "c": 5.412, "beta": 90.2}, "sites": [["Y", "4c", 0.0492, 0, 0.2101], ["Y", "4c", 0.0497, 0.4963, 0.7938], ["Y", "4c", 0.1475, 0.0245, 0.787], ["Y", "4c", 0.1484, 0.5505, 0.21], ["Y", "4c", 0.2494, 0.4745, 0.7755], ["O", "2a", 0, 0.2372, 0], ["O", "2a", 0, 0.7363, 0], ["O", "4c", 0.1001, 0.7768, 0.9775], ["O", "4c", 0.1028, 0.2766, 0.0287], ["O", "4c", 0.2024, 0.7535, 0.9595], ["F", "2b", 0, 0.3386, 0.5], ["F", "2b", 0, 0.8351, 0.5], ["F", "4c", 0.0864, 0.1631, 0.5493], ["F", "4c", 0.0893, 0.6715, 0.4644], ["F", "4c", 0.173, 0.9095, 0.4057], ["F", "4c", 0.1738, 0.3914, 0.591], ["F", "4c", 0.2001, 0.2535, 0.0468], ["F", "4c", 0.2497, 0.0982, 0.6164]]}}, "values": {"formation_energy_eV_per_atom": -4.272, "energy_above_hull_meV_per_atom": 14, "cohesive_energy_eV_per_atom": 6.65, "band_gap_eV": 5.97, "gap_is_direct": false, "least_direct_gap_eV": 6.03, "density_g_per_cm3": 5.14, "volume_Å3_per_atom": 12.96, "magnetic_order": "none", "dimensions_of_bonding": 3, "is_polar": true, "nearest_neighbours_Å": {"Y–O": 2.16, "Y–F": 2.23}, "neighbours": {"Y1": "4 O at 2.20 to 2.35 Å and 4 F at 2.27 to 2.81 Å", "Y2": "4 O at 2.22 to 2.31 Å and 4 F (3 at 2.27 to 2.49 and 1 at 2.83 Å)", "Y3 and Y4": "3 O at 2.16 to 2.33 Å and 4 F at 2.25 to 2.40 Å [more F from 2.95 Å]", "Y5": "6 F at 2.23 to 2.39 Å and 2 O at 2.26 and 2.30 Å", "O1, O2 and O3": "4 Y at 2.16 to 2.31 Å", "O4 and O5": "4 Y at 2.20 to 2.35 Å", "F1 and F2": "4 Y (2 at 2.27 and 2 at 2.81 to 2.83 Å, the nearest two 133 to 136° apart)", "F3 and F4": "3 Y at 2.25 to 2.55 Å", "F5": "3 Y (1 at 2.28, 1 at 2.35 and 1 at 2.39 Å)", "F6": "3 Y (1 at 2.35, 1 at 2.36 and 1 at 2.40 Å)", "F7": "4 Y at 2.29 to 2.39 Å", "F8": "2 Y at 2.23 and 2.25 Å (131° apart)"}, "shortest_distances_of_other_pairs_Å": {"Y–Y": 3.48}, "lowest_mixture_of_other_formulas": [{"formula": "Y3O2F5", "space_group": "Pnma", "share_of_atoms": 0.625, "formation_energy_eV_per_atom": -4.333, "structure_is_by_analogy": true}, {"formula": "YOF", "space_group": "R-3m", "share_of_atoms": 0.375, "formation_energy_eV_per_atom": -4.209, "structure_is_from": "the Materials Project"}], "energy_above_that_mixture_meV_per_atom": 14}, "notes_on_the_results": {"notes": ["Through their 4 O and 4 F, Y1 and Y2 each share edges with 10 Y, and corners with 2 Y. Through their 3 O and 4 F, Y3 and Y4 each share edges with 6 Y, and corners with 6 Y. Through its 2 O and 6 F, Y5 shares edges with 6 Y, and corners with 6 Y.", "Another structure of this formula, one from the Materials Project in space group Aea2, lies 2 meV per atom below the crystal, which counts as a tie, and has nearly the same volume.", "No moments survive from a start with parallel spins.", "The band gap is indirect, from the zone-boundary point k = (0, 0, 0.5) to Γ. The least direct gap lies at Γ. Here k is in the reciprocal axes of the conventional cell."]}, "run_times": {"relaxation_and_ground_state": ["The learned potential PET-MAD, first guess at the structure, which DFT may not use (32 atoms): 20 s on 4 vCPUs (AMD EPYC).", "r²SCAN single point, 2 runs (32 atoms): 13 s (100 k-points) and 14 s (25 k-points, spin-polarised) on 16 vCPUs.", "r²SCAN relaxation (32 atoms, 25 k-points, 6 steps): 12 s on 16 vCPUs (AMD EPYC).", "r²SCAN single point with band energies, 2 runs (32 atoms, 25 k-points): 13 s (bands at 10 k-points) and 15 s (bands at 54 k-points) on 16 vCPUs.", "Together these used 19 vCPU-minutes."]}}